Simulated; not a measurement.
{"formula": "Nb3Sb2Te5", "space_group": "I-43m", "property": "large polarons", "method": {"name": "r²SCAN, by Fröhlich's model and Feynman's solution of it, from the band masses, the Born charges and the vibrations at Γ", "program": "dft", "known_error": "In our tests on six simple semiconductors and halides, the electrons' coupling lay within 20% of the value that follows from measurements in five (listed by Devreese, arXiv:cond-mat/0004497) and was half of it in CuCl (whose measured phonon we took from memory), and holes, edges of d or f bands and compounds of Pb, Bi or Po weren't tested."}, "notes": ["Spin–orbit coupling is left out. Where an edge is made of the levels of Sb or Te, other than s levels, it can change that carrier's mass severalfold, and the other values change with the mass.", "Masses are in electron masses, at the polar phonons' energy from each band edge, and α is the Fröhlich coupling. The model leaves out short-range forces, which can trap a carrier whatever its α.", "Here k is in the reciprocal vectors of the cell that is given."], "caution": "Some of these results are doubtful; see the notes after them.", "values": {"electron_frohlich_coupling": 0.073, "electron_polaron_binding_meV": 1.6, "electron_polaron_mass_m_e": 0.37, "hole_frohlich_coupling": 0.19, "hole_polaron_binding_meV": 4.3, "hole_polaron_mass_m_e": 1.7, "mean_longitudinal_polar_phonon_meV": 22}, "structure": {"cell": {"a": 9.892}, "sites": [["Nb", "12e", 0.3429, 0, 0], ["Sb", "8c", 0.1659, 0.1659, 0.1659], ["Te", "8c", 0.3368, 0.3368, 0.3368], ["Te", "12d", 0.25, 0.5, 0]], "relaxed_in": "r²SCAN", "starting_structure": "a calculated one from the Materials Project"}, "ground_state": {"method": "r²SCAN", "program": "dft", "energy_above_hull_meV_per_atom": 6, "magnetic_order": "none"}, "notes_on_the_results": {"notes": ["ε∞ is 21.60 and ε₀ is 24.2, and 1/ε∞ − 1/ε₀, as a mean over directions, is 0.00494. The longitudinal polar modes that screen most lie between 14 and 29 meV.", "Electrons, at P: the conductivity mass is 0.36, and α uses ⟨√m⟩² = 0.35. Summed over the polar modes, α is 0.07, and with a mean phonon of 22 meV the length √(ħ/2mω) is 22.2 Å. The polaron is bound by 1.6 meV, and its mass is 0.37. Another valley at a point near k = (0.79, 0.21, 0.21), 0.12 eV further from the gap, is left out.", "Holes, at a point near k = (0.88, 0.11, 0.01): the conductivity mass is 1.7, and α uses ⟨√m⟩² = 2.4, over 3 bands. Summed over the polar modes, α is 0.19, and with a mean phonon of 22 meV the length √(ħ/2mω) is 8.5 Å. The polaron is bound by 4.3 meV, and its mass is 1.7. By direction and band, the masses run from about 0.77 to 4.8 or more, so one mass stands for them only roughly.", "Each band within 0.12 eV of an edge is calculated out to 0.4 Å⁻¹ from it, and interpolated smoothly between the calculated directions. The conductivity mass is from the carriers' mean squared speed in those bands, by Boltzmann's weights. Their kT is set to two fifths of the phonons' energy, so that a parabolic band's current would be carried at that energy.", "For the coupling and the range of masses, a band is taken as a parabola in each direction, which understates α and the polaron's mass where it flattens further out. Where it doesn't reach the phonons' energy, the parabola is fitted where it comes nearest to that, and is rough. In the coupling, a split-off band counts by its Boltzmann factor at 300 K, or is left out if it's over 0.04 eV away and flat in some direction. A polaron's mass is the conductivity mass times the factor that Feynman's whole solution gives for the ellipsoid that best fits its band.", "With so narrow a calculated gap, ε∞ and a light band's mass can be far off, and the polarons' values with them.", "The remaining notes are on the crystal's structure and ground state.", "Without spin–orbit coupling, a narrow gap in r²SCAN of a compound of Sb, Te, Hg or Tl can be too wide as well as too narrow."]}, "run_times": {"this_property": ["r²SCAN DFPT Γ-point phonons, permittivity and Born charges with their ground state (20 atoms, 4×4×4 k-mesh, further k-points of its own for the field's response): 3.5 min on 16 vCPUs (AMD EPYC).", "r²SCAN single point with band energies, 3 runs (20 atoms, 3×3×3 k-mesh): from 27 s (bands at 42 k-points) to 3.9 min (bands at 393 k-points) on 16 vCPUs, summing to 6.3 min.", "r²SCAN single point with band energies, 3 runs (20 atoms, 3×3×3 k-mesh): from 24 s (bands at 1 k-point) to 37 s (bands at 6 k-points) on 4 vCPUs (AMD EPYC), summing to 93 s.", "Together these used 2.7 vCPU-hours."]}}